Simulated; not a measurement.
{"formula": "Ta4Cr3", "space_group": "P6/mmm", "property": "plasma frequency and Fermi velocity", "method": {"name": "r²SCAN", "program": "The DFT code and BoltzTraP2 26.3.1", "known_error": "In our tests on 28 metals, its plasma frequencies missed the measured ones by 13% in the median and were mostly too high, most of all in the magnets Fe and FeSn, at 1.7 and 2.6 times the measured."}, "notes": ["BoltzTraP2 interpolated the bands from 310 irreducible k-points. The sums over the Fermi surface are at 300 K, without spin–orbit coupling. The plasma frequency is Drude's, unscreened. All electrons are taken to have one mean free path λ, which isn't calculated. Correlations that make electrons heavier are left out.", "These are the figures of the magnetic order that is given, and can change much with that order.", "The remaining notes are on the crystal's structure and ground state.", "r²SCAN puts the magnetic metals Cr, Fe and Co too low in energy beside many of their compounds, so one that has been made can seem unstable, most of all where that element is among its competing phases.", "r²SCAN can give a metal moments that are too large, or that the real one lacks, and can choose the wrong order."], "values": {"plasma_frequency_eV": 3.75, "rms_fermi_velocity_1e5_m_per_s": 3.35, "resistivity_times_mean_free_path_1e-16_ohm_m2": 13.4, "lowest_plasma_frequency_eV": 3.69, "highest_plasma_frequency_eV": 3.87, "resistivity_times_mean_free_path_along_best_axis_1e-16_ohm_m2": 11.8, "resistivity_times_mean_free_path_along_worst_axis_1e-16_ohm_m2": 14.5, "spin_polarisation_of_current_percent": -1}, "structure": {"cell": {"a": 4.893, "c": 5.215}, "sites": [["Ta", "2c", "1/3", "2/3", 0], ["Ta", "2e", 0, 0, 0.2477], ["Cr", "3g", 0.5, 0, 0.5]], "relaxed_in": "r²SCAN", "starting_structure": "a calculated one from the Alexandria database"}, "ground_state": {"method": "r²SCAN", "program": "dft", "energy_above_hull_meV_per_atom": 71, "magnetic_order": "ferrimagnetic", "kind_of_order_is_decided_in_this_method": false}, "notes_on_the_results": {"notes": ["The plasma frequency is 3.69 eV in the ab plane and 3.87 along c, with a root mean square of 3.75.", "The resistivity times λ is 14.5 × 10⁻¹⁶ Ω m² in the ab plane and 11.8 along c, with a harmonic mean of 13.4.", "The mean plasma frequency is 2.63 eV for the majority spin and 2.67 eV for the minority spin, which add in squares. In these sums the two spins have 0.40 and 0.34 states per eV and atom, with root-mean-square velocities of 3.20 and 3.52 × 10⁵ m/s. With one relaxation time, the current's spin polarisation is 1%, in favour of the minority spin."]}, "run_times": {"this_property": ["r²SCAN single point with band energies, 3 runs (7 atoms, 10×10×10 k-mesh, spin-polarised): from 14 s (bands at 138 k-points) to 22 s (bands at 320 k-points) on 16 vCPUs (AMD EPYC), summing to 57 s.", "BoltzTraP2, band interpolation and Boltzmann transport, 2 runs (7 atoms, 12 bands): 5 s (138 irreducible k-points) and 6 s (310 irreducible k-points) on 4 vCPUs (Intel Xeon).", "Together these used 16 vCPU-minutes."]}}